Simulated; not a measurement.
{"formula": "ZrSe3", "space_group": "P2_1/m", "property": "the band gap in LAK, TASK, mTASK or HLE17, semilocal stand-ins for a hybrid", "method": {"name": "a meta-GGA made for gaps, starting from the crystal as relaxed in r²SCAN+rVV10", "program": "VASP 6.6.1", "settings": {"functional": "TASK"}, "run_in": "TASK", "in_general": "Each meta-GGA is self-consistent on the ground state's structure and magnetic order, without spin–orbit coupling. In our tests against measured gaps, mean errors for s–p semiconductors and wide-gap insulators were: TASK +0.1 and −0.5 eV, mTASK +0.4 and +0.5, LAK −0.2 and −2.4, HLE17 −0.3 and −1.7, and r²SCAN −0.6 and −2.5. All were low for oxides with empty d shells, and TASK averaged −0.7 in oxides and fluorides. VASP gives the levels, and our own scripts find the band edges. Any check in GPAW calls Libxc through a wrapper of our own for LAK and HLE17, and makes some of its PAW files afresh."}, "structure": {"cell": {"a": 5.438, "b": 3.762, "c": 9.494, "beta": 97.56}, "sites": [["Zr", "2e", 0.2144, 0.25, 0.3435], ["Se", "2e", 0.0446, 0.25, 0.8267], ["Se", "2e", 0.6141, 0.25, 0.8326], ["Se", "2e", 0.737, 0.25, 0.4456]], "relaxed_in": "r²SCAN+rVV10", "starting_structure": "a measured one from the Crystallography Open Database"}, "values": {"band_gap_in_TASK_in_eV": 0.97, "excess_of_the_least_direct_gap_over_the_band_gap_in_TASK_in_eV": 0.29}, "notes_on_the_results": {"notes": ["Band gap in TASK, by VASP, on the structure that r²SCAN+rVV10 gave: 0.97 eV, indirect, from a point near k = (0.1, 0, −0.01) to the zone-boundary point k = (0.5, 0, 0). The least direct gap is 1.26 eV, at the zone-boundary point k = (0.5, 0, 0). Here k is in the reciprocal axes of the conventional cell.", "Band gap in r²SCAN+rVV10 itself, by our DFT code in the ground state: 0.61 eV, indirect, from a point near k = (0.1, 0, −0.01) to the zone-boundary point k = (0.5, 0, 0)."]}, "run_times": {"this_calculation": ["VASP, TASK ground state and band-edge search (8 atoms, 120 k-points): 2.9 min on 16 vCPUs (Intel Xeon)."]}}